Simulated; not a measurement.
{"formula": "SrTe2", "space_group": "Pnma", "property": "Bader charges", "method": {"name": "r²SCAN+rVV10, with Bader's analysis of the density", "program": "our DFT code", "known_error": "In our tests on over 100 crystals, our DFT code's and VASP's mean charges of an element differed by 0.01 e in the median, and by about 0.3 e at most, in perchlorates, where our DFT code's match a calculation with all the electrons."}, "notes": ["Sites are numbered by element in the order of the structure's list, and are given only where an element's atoms differ by 0.05 e or more.", "A Bader charge is not an oxidation state: in a salt it's usually smaller, and in an alloy it also counts how the atoms share the space.", "Our own script averages the atoms' charges, and gives any maximum of the density on a bond between two like atoms of a non-metal or metalloid to those atoms.", "The values leave out spin–orbit coupling.", "The remaining notes are on the crystal's structure and ground state.", "Without spin–orbit coupling, a narrow gap in r²SCAN+rVV10 of a compound of Sb, Te, Hg or Tl can be too wide as well as too narrow.", "With spin–orbit coupling a gap in r²SCAN+rVV10 is usually too narrow, so it needn't be nearer the real one than the gap without."], "structure": {"cell": {"a": 8.038, "b": 4.42, "c": 11.132}, "sites": [["Sr", "4c", 0.1926, 0.25, 0.1495], ["Te", "4c", 0.1084, 0.25, 0.4541], ["Te", "4c", 0.12, 0.25, 0.8396]], "relaxed_in": "r²SCAN+rVV10", "starting_structure": "a calculated one from the Alexandria database"}, "values": {"mean_charges_e": {"Sr": 1.46, "Te": -0.73}, "charges_of_unlike_sites_e": {"Te1": -0.34, "Te2": -1.11}, "mean_basin_volumes_Å3": {"Sr": 19.8, "Te": 39.5}}, "ground_state": {"method": "r²SCAN+rVV10", "program": "our DFT code", "energy_above_hull_meV_per_atom": 33, "magnetic_order": "none"}, "notes_on_the_results": {"notes": ["The remaining notes are on the crystal's structure and ground state.", "Another structure of this formula, one built by analogy with a form of BaTe₂, in space group I4/mcm, lies 20 meV per atom below the crystal."]}, "run_times": {"this_property": ["Our DFT code, r²SCAN+rVV10 single point with Bader charges (12 atoms, 120 k-points): 34 s on 4 vCPUs (AMD EPYC)."]}}